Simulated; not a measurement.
{"material": "amorphous Si₈₉Al₁₁ oxynitride with 26% N", "family": "silicate, aluminate and oxynitride glasses", "design": {"Al": 11, "Mg": 0, "Sr": 0, "La": 0, "Y": 0, "Sc": 0, "Ta": 0, "Ti": 0, "nitrogen": 26}, "nominal_atomic_percent": {"Si": 32.71, "Al": 4.04, "O": 46.81, "N": 16.45}, "method": "A learned potential (a NEP fitted to r²SCAN) cooled 16 melts of about 400 atoms from 4168 K at 7 K/ps in LAMMPS. Anions were kept from pairing in the melts, and any percentage of N in the name is of the anions. The densities and neighbours are the potential's, at 300 K, over the 16 that stayed amorphous. The mean coordination counts the anions around a cation, which lie within 2.4 Å of Al and 2.1 Å of Si, or 0.1 Å more for nitrogen. The neighbours are counted in the same way. The rest are means over small cells, which the potential quenched faster. r²SCAN in the DFT code relaxed the atoms without spin, in a cell whose volume the potential had set, and HSE06 was run on the result. A gap lies between a cell's highest filled and lowest empty levels at Γ, so tail and defect states count. The formation energy is from the elements' crystals and O₂ and N₂ molecules, with no correction. The quench is many orders of magnitude faster than any real melt's, and the glass has no hydrogen or pores, so a deposited film may be denser or lighter. This composition may crystallise, unmix or lose nitrogen when it is really melted.", "check_against_measurements": {"summary": "This method's density was compared with 56 measurements on bulk silicate, aluminate and oxynitride glasses, of which 23 were new after the potential's last refit. It was 4% low on average and 11% low at worst, in the only glass with Ta, and a change between two glasses was off by 3.7% (root mean square). Only one glass had Ti, and every one with nitrogen also had Mg, Sr, Sc, Y or La. The number density is the same quantity over the known mean mass, so it has the same errors. No deposited film was compared, and nor was any gap, formation energy or coordination number.", "properties": {"density": {"bar": "met", "least_change_taken_as_resolved": "8%"}, "number density": {"bar": "met", "least_change_taken_as_resolved": "8%"}}}, "density_g_per_cm3": {"mean": 2.534, "standard_error": 0.012}, "atoms_per_nm3": {"mean": 76.042, "standard_error": 0.347}, "mean_coordination": {"mean": 4.006, "standard_error": 0.004}, "formation_energy_ev_per_atom": {"mean": -2.343, "standard_error": 0.011}, "r2scan_gap_ev": {"mean": 3.834, "standard_error": 0.1}, "hse06_gap_ev": {"mean": 4.786, "standard_error": 0.108}, "each_glass_density_g_per_cm3": [2.493, 2.567, 2.508, 2.523, 2.509, 2.506, 2.505, 2.624, 2.425, 2.583, 2.533, 2.585, 2.524, 2.559, 2.55, 2.552], "neighbours": {"Al": {"O": {"number": 2.834, "distance_angstrom": 1.812}, "N": {"number": 1.251, "distance_angstrom": 1.892}}, "Si": {"O": {"number": 2.636, "distance_angstrom": 1.636}, "N": {"number": 1.36, "distance_angstrom": 1.736}}}, "small_cells": {"asked": 6, "relaxed": 6, "with_hse06": 6, "whose_relaxation_ended_early": 0, "with_crystalline_order": 0}, "run_times": ["a learned potential's quench at 7 K/ps in LAMMPS, 4 melts to a run, 4 runs (400 to 403 atoms): 4,050 to 5,487 s each on 4 vCPUs (AMD EPYC).", "a learned potential's quench of 6 small cells in LAMMPS (79 atoms): 349 s on 4 vCPUs (AMD EPYC).", "r²SCAN relaxation, 6 runs (79 atoms): 10 to 52 s each on 16 vCPUs (AMD EPYC, Intel Xeon).", "r²SCAN single point, 6 runs (79 atoms): 5 to 11 s each on 16 vCPUs (AMD EPYC, Intel Xeon).", "HSE06 single point, 6 runs (79 atoms): 12 to 21 s each on 16 vCPUs (AMD EPYC, Intel Xeon)."]}